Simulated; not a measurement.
{"formula": "NaLiPtF6", "space_group": "P-31c", "property": "band gap", "method": {"name": "HSE06, without phonons or spin–orbit coupling, but for the values that name the coupling", "program": "dft", "known_error": "We have no test on such crystals, and in our tests on nine compounds of Pd, Pt or Ir without moments, none an oxide, fluoride or chloride, HSE06 missed the measured gap by 0.3 eV on average, either way."}, "notes": ["If this gap lies between the filled and the empty d levels of Pt, excitations within that shell can absorb light far below it.", "HSE06's band edges were sought on its k-mesh, at points where the ground state's bands lie at or near their edges, and where its own levels pointed to a narrower gap. So a place that symmetry doesn't fix is usually taken from those bands, and is only rough.", "The change that spin–orbit coupling makes to the gap is from HSE06 made self-consistent with it.", "Coordinates of k are in the reciprocal axes of the conventional cell."], "structure": {"cell": {"a": 5.401, "c": 8.665}, "sites": [["Na", "2c", "1/3", "2/3", 0.25], ["Li", "2b", 0, 0, 0], ["Pt", "2d", "2/3", "1/3", 0.25], ["F", "12i", 0.0396, 0.3605, 0.6249]], "relaxed_in": "r²SCAN", "starting_structure": "a calculated one from the Alexandria database"}, "values": {"band_gap_eV": 4.88, "gap_type": "direct", "valence_top_at": "near k = (0.5, −0.25, 0.27)", "conduction_bottom_at": "near k = (0.5, −0.25, 0.27)", "least_direct_gap_eV": 4.88, "band_gap_with_spin_orbit_eV": 4.7, "gap_type_with_spin_orbit": "indirect, but nearly direct", "least_direct_gap_with_spin_orbit_eV": 4.71}, "ground_state": {"method": "r²SCAN", "program": "dft", "energy_above_hull_meV_per_atom": 51, "band_gap_eV": 3.18, "band_gap_with_spin_orbit_eV": 2.99, "magnetic_order": "none"}, "notes_on_the_results": {"notes": ["The conduction bands are as low at a point near k = (0.66, −0.32, 0.29), to within 0.01 eV."]}, "run_times": {"this_property": ["HSE06 single point with band energies, 2 runs (18 atoms, bands at 2 k-points): 16 s (18 k-points) and 22 s (24 k-points) on 16 vCPUs (Intel Xeon).", "HSE06+SOC single point with band energies (18 atoms, 18 k-points, bands at 2 k-points): 3.2 min on 16 vCPUs (Intel Xeon).", "Together these used 61 vCPU-minutes."]}}